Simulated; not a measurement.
{"formula": "Ba3SrPd2", "space_group": "C2/m", "property": "Bader charges", "method": {"name": "r²SCAN+rVV10, with Bader's analysis of the density", "program": "our DFT code", "known_error": "In our tests on over 100 crystals, our DFT code's and VASP's mean charges of an element differed by 0.01 e in the median, and by about 0.3 e at most, in perchlorates, where our DFT code's match a calculation with all the electrons."}, "notes": ["Sites are numbered by element in the order of the structure's list, and are given only where an element's atoms differ by 0.05 e or more.", "A Bader charge is not an oxidation state: in a salt it's usually smaller, and in an alloy it also counts how the atoms share the space.", "Our own script averages the atoms' charges, and gives any maximum of the density on a bond between two like atoms of a non-metal or metalloid to those atoms.", "Electrons between the atoms, as in an electride, count as an atom's unless the density has a maximum there."], "structure": {"cell": {"a": 19.542, "b": 4.538, "c": 14.74, "beta": 127.77}, "sites": [["Ba", "4i", 0.0603, 0, 0.1949], ["Ba", "4i", 0.1845, 0, 0.555], ["Ba", "4i", 0.3094, 0, 0.9431], ["Sr", "4i", 0.4405, 0, 0.3042], ["Pd", "4i", 0.124, 0, 0.8715], ["Pd", "4i", 0.3743, 0, 0.6244]], "relaxed_in": "r²SCAN+rVV10", "starting_structure": "a calculated one from the Alexandria database"}, "values": {"mean_charges_e": {"Ba": 0.85, "Sr": 0.87, "Pd": -1.71}, "charges_of_unlike_sites_e": {"Ba1": 0.82, "Ba2": 0.9, "Ba3": 0.83, "Pd1": -1.76, "Pd2": -1.66}, "mean_basin_volumes_Å3": {"Ba": 43.4, "Sr": 39.4, "Pd": 44.4}}, "ground_state": {"method": "r²SCAN+rVV10", "program": "our DFT code", "energy_above_hull_meV_per_atom": 15, "magnetic_order": "none"}, "run_times": {"this_property": ["Our DFT code, r²SCAN+rVV10 single point with Bader charges (12 atoms, 225 k-points): 27 s on 16 vCPUs (AMD EPYC)."]}}